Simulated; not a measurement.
{"formula": "C6H2NF5", "space_group": "Cc", "property": "relaxed structure and formation energy", "method": {"name": "r²SCAN+rVV10", "program": "dft", "known_error": "On molecular and organic crystals with hydrogen in our tests, none with a Hubbard U, it put 14 formation energies 0.1 eV per atom below their measured enthalpies, and made volumes 5% too small, on average. Its competing phases and elements may have used any of our builds. Put on one zero, their energies agreed within 0.13 meV per atom in nine of ten, but about one magnetic run in fifty ended in another state."}, "notes": ["The hull is built from a list of measured and predicted phases of these elements, in the same method. Most of those were relaxed by a learned potential and then loosely by DFT, which in a few left the potential's cell as it was.", "The cohesive energy is relative to free atoms, and not to free molecules.", "An organic compound can lie far above the hull and still keep, since its bonds change only over high barriers.", "A label such as C1 counts that element's sites, in the structure's order.", "The formation energy is relative to graphite, H₂ molecules, N₂ molecules and F₂ molecules.", "Our list of phases has no other structure of this formula, so none was compared.", "In a crystal of molecules, the gap in r²SCAN+rVV10 was typically 35 to 45% narrower than by G₀W₀ in our tests."], "structure": {"cell": {"a": 7.569, "b": 13.123, "c": 6.172, "beta": 111.25}, "sites": [["C", "4a", 0, 0.0904, 0], ["C", "4a", 0.0629, 0.3024, 0.0029], ["C", "4a", 0.1646, 0.1284, 0.9811], ["C", "4a", 0.1956, 0.2323, 0.9852], ["C", "4a", 0.3673, 0.3419, 0.5228], ["C", "4a", 0.3988, 0.2381, 0.522], ["H", "4a", 0.1888, 0.4298, 0.9404], ["H", "4a", 0.4829, 0.0497, 0.4812], ["N", "4a", 0.0976, 0.4054, 0.0146], ["F", "4a", 0.2078, 0.3765, 0.5425], ["F", "4a", 0.2663, 0.1735, 0.5372], ["F", "4a", 0.294, 0.0639, 0.9588], ["F", "4a", 0.3583, 0.2674, 0.9739], ["F", "4a", 0.4699, 0.4896, 0.994]], "relaxed_in": "r²SCAN+rVV10", "before_relaxation": {"source": "a measured one from the Crystallography Open Database", "space_group": "Cc", "cell": {"a": 7.591, "b": 13.311, "c": 6.402, "beta": 110.9}, "sites": [["C", "4a", 0, 0.0915, 0], ["C", "4a", 0.0606, 0.3004, 0.0031], ["C", "4a", 0.1632, 0.1295, 0.9816], ["C", "4a", 0.1928, 0.2318, 0.9856], ["C", "4a", 0.3669, 0.3421, 0.5211], ["C", "4a", 0.3967, 0.2401, 0.5209], ["H", "4a", 0.1694, 0.424, 0.9584], ["H", "4a", 0.4884, 0.061, 0.4984], ["N", "4a", 0.0938, 0.4022, 0.0143], ["F", "4a", 0.2082, 0.3775, 0.5398], ["F", "4a", 0.2643, 0.1769, 0.5361], ["F", "4a", 0.2939, 0.0664, 0.9614], ["F", "4a", 0.3542, 0.2672, 0.9729], ["F", "4a", 0.471, 0.4922, 0.9955]]}}, "values": {"formation_energy_eV_per_atom": -0.723, "energy_above_hull_meV_per_atom": 315, "cohesive_energy_eV_per_atom": 5.02, "band_gap_eV": 2.86, "gap_is_direct": false, "least_direct_gap_eV": 2.87, "density_g_per_cm3": 2.13, "volume_Å3_per_atom": 10.2, "magnetic_order": "none", "dimensions_of_bonding": 0, "is_polar": true, "nearest_neighbours_Å": {"H–N": 1.01, "C–F": 1.34, "C–N": 1.37}, "neighbours": {"C1, C3, C4, C5 and C6": "1 F at 1.34 Å and 2 C at 1.38 to 1.40 Å", "C2": "1 N at 1.37 Å and 2 C at 1.40 Å", "H1 and H2": "1 N at 1.01 Å, facing 1 F at 2.03 to 2.18 Å (N–H···F 147 to 167°)", "N": "2 H at 1.01 Å (114° apart) and 1 C at 1.37 Å", "F1, F2, F3, F4 and F5": "1 C at 1.34 Å"}, "lowest_mixture_of_other_formulas": [{"formula": "C", "share_of_atoms": 0.36}, {"formula": "CF4", "space_group": "C2/c", "share_of_atoms": 0.344, "formation_energy_eV_per_atom": -2.036, "structure_is_from": "the Materials Project"}, {"formula": "NH4(HF)3F", "space_group": "R3c", "share_of_atoms": 0.245, "formation_energy_eV_per_atom": -1.365, "structure_is_from": "the Materials Project"}, {"formula": "N2", "space_group": "P4_2/mnm", "share_of_atoms": 0.051, "formation_energy_eV_per_atom": -0.047, "structure_is_from": "the Materials Project"}], "energy_above_that_mixture_meV_per_atom": 315}, "measured": ["Measured at 100 K: a = 7.591 Å, b = 13.311 Å, c = 6.402 Å and β = 110.90° (Acta Crystallographica E, 2007; COD 2213958). The relaxed volume is 5.5% smaller. In the measured cell, the relaxed fractional coordinates put every atom but H within 0.05 Å of its measured place, and every H within 0.23 Å. A measured place of H is often rough, above all where it was found with X-rays, which hardly see H and put it too near the atom that it is bonded to.", "Measured: volume 10.79 Å³/atom (100 K, diffraction)."], "notes_on_the_results": {"notes": ["DFT reaches this structure both by itself and after a learned potential has taken the relaxation's first steps. No distortion of lower symmetry was looked for, except any that an order of spins or orbitals brings, so the crystal may be unstable against one.", "Its volume ends 5% smaller than in the measured structure from which it began. The calculation leaves out thermal and zero-point expansion.", "The strongest bonds, judged by their lengths, form separate C₆H₂NF₅ groups, and the shortest contact between those is H–F at 2.03 Å. Between atoms other than H it is F–F at 2.81 Å.", "No moments survive from a start with parallel spins.", "The band gap is indirect, from a point near k = (0.32, 0, −0.33) to Γ. The least direct gap lies at Γ. Here k is in the reciprocal axes of the conventional cell."]}, "run_times": {"relaxation_and_ground_state": ["The learned potential PET-MAD, first guess at the structure, which DFT may not use (28 atoms): 29 s on 4 vCPUs (AMD EPYC).", "r²SCAN+rVV10 single point, 2 runs (28 atoms, spin-polarised): 11 s (30 k-points) and 11 s (36 k-points) on 16 vCPUs (AMD EPYC).", "r²SCAN+rVV10 relaxation, 4 runs (28 atoms): from 8 s (36 k-points, 2 steps) to 19 s (150 k-points, 2 steps) on 16 vCPUs (AMD EPYC), summing to 57 s.", "r²SCAN+rVV10 single point with band energies, 2 runs (28 atoms, 36 k-points): 7 s (bands at 15 k-points) and 16 s (bands at 65 k-points) on 16 vCPUs (AMD EPYC).", "Together these used 29 vCPU-minutes."]}}